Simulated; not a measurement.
{"material": "amorphous SiO₂/largely crystalline HfO₂ with an oxide layer of 50% Al and 50% Sn", "family": "dipole layers between amorphous silica and largely crystalline hafnia", "design": {"dopant": "Al", "codopant": "Sn", "share": 50}, "added_cations_1e14_per_cm2": {"Al": 3.63, "Sn": 3.63}, "method": "Learned potentials made this structure. NEP89 quenched the two films, and PET-MAD relaxed them, and then, with every mass set to 25 u, melted the middle of the stack at 5000 K, held it at 3200 K for 4.5 ps, cooled it to 1400 K in 9 ps and then to 100 K, and relaxed it. r²SCAN at 500 eV (PAW, Γ point, dipole correction) then relaxed it for up to 12 steps, towards 0.12 eV/Å. Atoms tagged 0 stayed where the potentials put them, and those tagged 2 moved as one body. The undoped stacks' and crystalline oxides' values were calculated beforehand in the DFT code, with the same PAW files. A threshold shift is the vacuum step of a blank, which is the same stack with a layer of HfO₂, less this stack's.", "check_against_measurements": "This method missed its check: for six elements, differences between mean shifts were 0.32 V off, where 0.25 was allowed and predicting no change gives 0.44. That supports a large change's direction, and not its size. The other quantities are unchecked. Measured with Al alone, in other stacks: +40 mV for each 10¹⁴/cm² (Suarez-Segovia et al., IEEE Electron Device Letters), and +0.12 V for 0.56 nm of its oxide (Zheng et al., IEEE Transactions on Electron Devices, 2022). No measured shift was compared for Sn.", "limits": "There is no silicon channel, gate metal or fixed charge, and the layer was put at the interface by hand. The potentials have no explicit long-range electrostatics. PET-MAD's energies favour large dipoles more than r²SCAN's do, so it probably exaggerates differences between layers. The slab's free faces can set its gap. The melt's height is fixed by an assumed volume for each oxide, which the added thickness mostly repeats.", "note": "This is one small glass. Its step scatters from glass to glass by 0.6 to 1.2 V, depending on the layer, so only the mean of many is a prediction. A state's shares are as the DFT code divides it among the atoms, and another division would give other shares.", "zero_of_the_shifts": "The blank only adds HfO₂ to HfO₂, which should shift nothing, yet its vacuum step lies 0.26 ± 0.05 V from that of the stack with no layer, for an unknown cause. So the zero of these shifts is unsure by about that much, and those from the blank were mostly more negative than the measured ones.", "threshold_shift_of_all_cells_V": {"mean": 0.034, "standard_error": 0.079, "cells": 118, "mean_from_the_stack_with_no_layer": 0.298}, "r2SCAN": {"vacuum_step_hafnia_less_silica_eV": -2.421, "slab_gap_eV": 3.39, "highest_filled_state_shares": {"Si": 0.02, "O": 0.95, "Hf": 0.0, "Sn": 0.01, "Al": 0.01}, "lowest_empty_state_shares": {"Si": 0.04, "O": 0.59, "Hf": 0.03, "Sn": 0.32, "Al": 0.03}, "threshold_shift_V": 0.727, "largest_force_left_eV_per_angstrom": 0.095, "dopants": {"Al": {"effective_coordination_number": 3.92, "oxygen_bond_angstrom": 1.749, "share_of_its_oxygens_on_Si": 0.23, "share_of_its_oxygens_on_Hf": 0.54}, "Sn": {"effective_coordination_number": 4.37, "oxygen_bond_angstrom": 1.997, "share_of_its_oxygens_on_Si": 0.53, "share_of_its_oxygens_on_Hf": 0.33}}, "Si_O_Si_bridges": 42, "oxygens_on_one_Si": 12, "O_O_bonds": 0}, "structure_from_the_learned_potentials": {"cell_angstrom": [10.5, 10.5, 29.0], "elements": "Si O O O O O Si O O O O O Si Si O Si O O O Si O O O Si O Si Si Si O O Si Si O Si Si Si O O O Si Si O Si O O Si O O O O O Si O Si O O O O Si O Si O Si O O O O O O O O O O O O O O O Hf Hf O O O O O Hf Hf Hf Hf O O O O O O O Hf O Hf Hf O Hf O Hf Hf O O O O O Hf O O O O O O Hf O O O Hf O O Hf Hf O Hf O O Hf O Hf Hf O Hf O O O O O O Hf Hf Sn O Sn Sn O O Al O Al O Sn O O O O Al O O O O O Al", "tags": "1101111100111111100001001000011101100010000010000010101010100010111001111112221212212121112122112122222122211121121221121211111222122122111222111111111111111111111111", "positions_angstrom": [[0.612, 1.633, 11.603], [9.732, 5.474, 11.399], [5.498, 1.942, 7.813], [5.914, 5.652, 13.804], [9.587, 1.764, 12.251], [3.503, 7.921, 9.939], [2.421, 6.826, 9.448], [8.929, 9.85, 13.551], [8.62, 5.064, 6.714], [3.021, 6.167, 8.02], [4.371, 1.844, 12.332], [8.176, 3.406, 10.907], [4.907, 8.326, 10.642], [7.997, 2.178, 11.944], [1.286, 5.666, 13.131], [5.799, 5.146, 15.336], [6.448, 3.659, 18.205], [2.45, 4.68, 5.811], [6.457, 4.384, 8.042], [3.416, 8.642, 6.274], [3.221, 0.674, 7.453], [8.287, 5.674, 9.269], [1.993, 8.897, 7.07], [6.089, 3.212, 6.991], [8.695, 7.23, 18.046], [8.752, 9.887, 7.336], [2.376, 6.126, 6.505], [6.188, 8.374, 7.825], [5.011, 3.895, 5.988], [4.202, 1.415, 9.886], [3.357, 3.138, 12.454], [5.118, 0.952, 11.194], [9.232, 0.253, 6.036], [8.304, 5.03, 10.763], [0.683, 6.177, 11.745], [0.744, 7.982, 7.597], [3.233, 3.182, 7.806], [9.786, 8.64, 7.508], [1.048, 7.629, 9.112], [7.53, 5.58, 7.829], [8.826, 3.444, 6.615], [0.48, 1.343, 7.654], [0.002, 1.269, 6.094], [3.533, 9.895, 5.244], [1.861, 5.848, 10.616], [3.462, 3.5, 6.207], [7.404, 2.807, 6.143], [4.726, 8.61, 7.208], [8.807, 0.345, 8.655], [3.287, 2.171, 5.3], [4.319, 4.461, 11.975], [3.953, 1.818, 8.355], [1.123, 0.187, 12.172], [2.821, 0.724, 5.847], [2.957, 3.352, 13.997], [9.991, 2.781, 5.687], [7.566, 2.291, 13.532], [9.069, 2.975, 8.157], [5.491, 5.63, 12.235], [6.768, 6.92, 7.407], [9.789, 1.638, 8.714], [0.836, 6.633, 6.667], [0.686, 1.223, 16.081], [7.237, 9.408, 7.162], [4.917, 9.827, 11.31], [0.163, 1.761, 10.049], [5.489, 3.578, 15.409], [3.229, 7.18, 5.593], [1.272, 0.677, 5.333], [6.912, 5.459, 11.476], [5.068, 7.15, 11.769], [6.046, 8.393, 9.456], [1.247, 3.879, 18.616], [9.134, 5.389, 19.967], [8.806, 1.9, 19.957], [10.014, 5.37, 23.707], [1.957, 5.376, 23.746], [7.525, 3.628, 21.938], [2.214, 1.97, 18.531], [0.809, 0.12, 23.327], [0.463, 7.78, 14.705], [10.051, 3.62, 21.749], [1.958, 8.87, 23.746], [3.703, 7.104, 18.172], [4.758, 5.382, 23.688], [10.068, 0.045, 19.5], [3.389, 8.875, 22.211], [10.116, 3.474, 19.656], [2.517, 5.306, 17.94], [2.646, 8.467, 16.443], [4.76, 1.881, 23.689], [0.91, 9.052, 20.049], [10.051, 7.122, 21.75], [4.8, 7.127, 21.729], [0.824, 1.754, 19.984], [5.815, 0.588, 17.76], [8.642, 5.378, 22.234], [3.074, 0.075, 18.395], [8.641, 1.878, 22.234], [0.809, 7.123, 23.328], [7.527, 7.13, 21.938], [6.05, 0.13, 23.321], [4.758, 8.879, 23.685], [2.266, 8.629, 18.617], [0.81, 3.622, 23.328], [2.271, 0.122, 21.928], [4.799, 3.625, 21.733], [0.355, 8.856, 17.703], [6.113, 8.985, 19.422], [3.707, 5.285, 19.958], [6.051, 3.629, 23.321], [8.987, 3.733, 17.907], [3.709, 8.792, 20.127], [7.198, 5.38, 23.751], [3.608, 1.983, 20.061], [2.273, 3.625, 21.931], [10.014, 8.878, 23.706], [7.277, 8.774, 17.775], [3.691, 3.445, 17.833], [1.96, 1.871, 23.746], [6.282, 6.902, 18.031], [6.051, 7.13, 23.318], [6.095, 1.787, 19.903], [1.327, 6.644, 18.928], [5.097, 7.067, 19.677], [7.563, 5.408, 18.403], [4.479, 0.793, 15.229], [3.39, 1.874, 22.214], [7.201, 1.881, 23.756], [7.523, 0.131, 21.939], [5.022, 3.624, 19.628], [7.198, 8.881, 23.752], [3.389, 5.377, 22.214], [4.831, 0.142, 19.578], [2.27, 7.125, 21.926], [8.641, 8.88, 22.232], [8.865, 8.918, 20.14], [0.374, 1.059, 17.677], [6.289, 5.374, 20.016], [4.798, 0.128, 21.732], [10.018, 1.872, 23.702], [10.049, 0.118, 21.747], [10.069, 7.377, 19.564], [7.414, 1.818, 18.325], [8.737, 3.756, 15.83], [7.691, 2.104, 16.224], [8.338, 0.834, 14.692], [0.206, 9.195, 13.132], [2.066, 2.067, 16.332], [10.027, 2.024, 15.258], [5.612, 10.424, 16.119], [6.748, 1.282, 11.265], [4.174, 7.58, 16.506], [0.815, 10.326, 15.272], [3.85, 2.587, 15.54], [8.413, 10.484, 18.215], [9.788, 5.026, 14.935], [1.77, 5.625, 16.189], [1.884, 2.703, 11.762], [0.764, 5.915, 14.756], [7.266, 5.219, 16.148], [0.402, 7.793, 11.808], [4.596, 5.997, 15.986], [5.426, 8.749, 16.567], [7.31, 10.003, 15.766], [0.972, 8.752, 16.064]]}, "structure_after_r2SCAN": {"cell_angstrom": [10.5, 10.5, 29.0], "elements": "Si O O O O O Si O O O O O Si Si O Si O O O Si O O O Si O Si Si Si O O Si Si O Si Si Si O O O Si Si O Si O O Si O O O O O Si O Si O O O O Si O Si O Si O O O O O O O O O O O O O O O Hf Hf O O O O O Hf Hf Hf Hf O O O O O O O Hf O Hf Hf O Hf O Hf Hf O O O O O Hf O O O O O O Hf O O O Hf O O Hf Hf O Hf O O Hf O Hf Hf O Hf O O O O O O Hf Hf Sn O Sn Sn O O Al O Al O Sn O O O O Al O O O O O Al", "tags": "1101111100111111100001001000011101100010000010000010101010100010111001111112221212212121112122112122222122211121121221121211111222122122111222111111111111111111111111", "positions_angstrom": [[0.527, 1.704, 11.623], [9.647, 5.57, 11.412], [5.498, 1.942, 7.813], [5.81, 5.691, 13.736], [9.496, 1.871, 12.252], [3.473, 7.975, 9.901], [2.408, 6.847, 9.445], [8.695, 9.973, 13.52], [8.62, 5.064, 6.714], [3.021, 6.167, 8.02], [4.288, 1.921, 12.341], [8.104, 3.494, 10.893], [4.864, 8.398, 10.616], [7.916, 2.285, 11.938], [1.138, 5.812, 13.156], [5.564, 5.302, 15.277], [6.122, 3.809, 18.184], [2.45, 4.68, 5.811], [6.457, 4.384, 8.042], [3.416, 8.642, 6.274], [3.221, 0.674, 7.453], [8.281, 5.725, 9.256], [1.993, 8.897, 7.07], [6.089, 3.212, 6.991], [8.362, 7.38, 17.998], [8.752, 9.887, 7.336], [2.376, 6.126, 6.505], [6.188, 8.374, 7.825], [5.011, 3.895, 5.988], [4.164, 1.471, 9.898], [3.274, 3.223, 12.424], [5.051, 1.023, 11.213], [9.232, 0.253, 6.036], [8.239, 5.113, 10.751], [0.589, 6.298, 11.739], [0.744, 7.982, 7.597], [3.233, 3.182, 7.806], [9.786, 8.64, 7.508], [1.031, 7.636, 9.112], [7.53, 5.58, 7.829], [8.826, 3.444, 6.615], [0.48, 1.343, 7.654], [0.002, 1.269, 6.094], [3.533, 9.895, 5.244], [1.816, 5.941, 10.668], [3.462, 3.5, 6.207], [7.404, 2.807, 6.143], [4.726, 8.61, 7.208], [8.807, 0.345, 8.655], [3.287, 2.171, 5.3], [4.232, 4.528, 11.899], [3.953, 1.818, 8.355], [0.994, 0.266, 12.245], [2.821, 0.724, 5.847], [2.833, 3.526, 13.943], [9.991, 2.781, 5.687], [7.448, 2.459, 13.516], [9.069, 2.975, 8.157], [5.4, 5.696, 12.169], [6.768, 6.92, 7.407], [9.789, 1.638, 8.714], [0.836, 6.633, 6.667], [0.402, 1.341, 16.043], [7.237, 9.408, 7.162], [4.865, 9.892, 11.308], [0.119, 1.767, 10.066], [5.231, 3.745, 15.441], [3.229, 7.18, 5.593], [1.272, 0.677, 5.333], [6.823, 5.541, 11.415], [4.998, 7.23, 11.751], [6.027, 8.442, 9.457], [0.909, 4.028, 18.604], [8.771, 5.55, 19.928], [8.433, 2.076, 19.917], [9.629, 5.537, 23.661], [1.572, 5.543, 23.7], [7.14, 3.794, 21.892], [1.859, 2.12, 18.489], [0.424, 0.287, 23.281], [0.158, 7.892, 14.661], [9.666, 3.786, 21.703], [1.573, 9.036, 23.7], [3.384, 7.237, 18.103], [4.373, 5.549, 23.642], [9.716, 0.213, 19.464], [3.004, 9.041, 22.166], [9.759, 3.634, 19.616], [2.162, 5.46, 17.956], [2.326, 8.624, 16.405], [4.375, 2.048, 23.644], [0.553, 9.233, 19.98], [9.666, 7.288, 21.704], [4.414, 7.293, 21.683], [0.454, 1.912, 19.935], [5.482, 0.743, 17.725], [8.257, 5.544, 22.188], [2.745, 0.234, 18.354], [8.256, 2.044, 22.188], [0.424, 7.289, 23.282], [7.142, 7.296, 21.892], [5.665, 0.297, 23.275], [4.373, 9.046, 23.64], [1.928, 8.783, 18.554], [0.425, 3.788, 23.282], [1.886, 0.289, 21.882], [4.414, 3.792, 21.687], [0.012, 8.954, 17.641], [5.756, 9.145, 19.396], [3.345, 5.44, 19.917], [5.666, 3.795, 23.275], [8.68, 3.893, 17.857], [3.343, 8.935, 20.079], [6.813, 5.546, 23.705], [3.238, 2.154, 20.019], [1.888, 3.792, 21.885], [9.629, 9.045, 23.66], [6.943, 8.925, 17.754], [3.364, 3.598, 17.776], [1.575, 2.038, 23.7], [5.954, 7.057, 18.006], [5.666, 7.296, 23.272], [5.729, 1.942, 19.868], [1.001, 6.812, 18.938], [4.751, 7.227, 19.631], [7.232, 5.562, 18.361], [4.167, 0.982, 15.224], [3.005, 2.041, 22.168], [6.816, 2.048, 23.71], [7.138, 0.298, 21.894], [4.681, 3.78, 19.592], [6.813, 9.048, 23.706], [3.004, 5.544, 22.168], [4.476, 0.298, 19.534], [1.885, 7.291, 21.881], [8.256, 9.047, 22.186], [8.497, 9.072, 20.085], [0.072, 1.167, 17.636], [5.927, 5.528, 19.974], [4.413, 0.294, 21.687], [9.633, 2.038, 23.656], [9.664, 0.285, 21.701], [9.722, 7.542, 19.513], [7.062, 1.97, 18.284], [8.444, 3.878, 15.782], [7.392, 2.234, 16.196], [8.073, 0.938, 14.68], [-0.033, 9.296, 13.09], [1.751, 2.228, 16.284], [9.729, 2.135, 15.248], [5.293, 10.576, 16.083], [6.678, 1.36, 11.294], [3.853, 7.731, 16.439], [0.528, 10.446, 15.243], [3.572, 2.784, 15.567], [8.077, 10.644, 18.174], [9.553, 5.1, 14.889], [1.481, 5.803, 16.187], [1.803, 2.76, 11.754], [0.501, 6.042, 14.731], [7.011, 5.373, 16.126], [0.269, 7.915, 11.769], [4.37, 6.221, 15.827], [5.088, 8.921, 16.577], [6.989, 10.137, 15.722], [0.65, 8.866, 16.015]]}, "run_times": ["melt and quench of 2 cells with the learned potential PET-MAD, 64 runs (166 atoms): 2,218 to 4,771 s each on 4 vCPUs (AMD EPYC, Intel Xeon).", "r²SCAN relaxation, 128 runs (166 atoms): 93 to 1,556 s each on 16 vCPUs (AMD EPYC, Intel Xeon).", "HSE06 single point, 4 runs (166 atoms): 420 to 564 s each on 16 vCPUs (AMD EPYC)."]}